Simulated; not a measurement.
{"material": "amorphous SiO₂/largely crystalline HfO₂ with an oxide layer of 50% Tc and 50% Y, at 3.6×10¹⁴ cations/cm²", "family": "thinner and thicker dipole layers between amorphous silica and largely crystalline hafnia", "design": {"dopant": "Tc", "codopant": "Y", "share": 50, "cations": 4}, "added_cations_1e14_per_cm2": {"Tc": 1.81, "Y": 1.81}, "method": "Learned potentials made this structure. NEP89 quenched the two films, and PET-MAD relaxed them, and then, with every mass set to 25 u, melted the middle of the stack at 5000 K, held it at 3200 K for 4.5 ps, cooled it to 1400 K in 9 ps and then to 100 K, and relaxed it. r²SCAN at 500 eV (PAW, Γ point, dipole correction) then relaxed it for up to 12 steps, towards 0.12 eV/Å. Atoms tagged 0 stayed where the potentials put them, and those tagged 2 moved as one body. The undoped stacks' and crystalline oxides' values were calculated beforehand in the DFT code, with the same PAW files. A threshold shift is the vacuum step of a blank, which is the same stack with a layer of HfO₂, less this stack's. In trials with Tc alone, at eight cations a cell, no chain of bonds joined the silica to the hafnia in 8 of 11 cells. The shift of such a cell is that of two separate faces with the oxide between them, and not of a bonded gate stack. The blank's layer has as many cations as this one. What HSE06 adds to the blank is taken from a blank with eight. No cell was tested for whether bonds still join the silica to the hafnia.", "check_against_measurements": "At this dose the method failed its check. With La, Al and Y, mean shifts from the blank were 0.165 V off, where predicting no shift gives 0.166, though the three came out in the measured order. From the stack with no layer, which wasn't the check's zero, they were 0.05 V off. The measured values were interpolated or scaled from other doses, and the other elements and quantities are unchecked at this one. No measured shift was compared for Tc. Measured with Y alone, in other stacks: −0.14 V for 0.1 nm of its oxide, and −0.22 V for 0.7 nm (Zheng et al., IEEE Transactions on Electron Devices, 2022).", "limits": "There is no silicon channel, gate metal or fixed charge, and the layer was put at the interface by hand. The potentials have no explicit long-range electrostatics. PET-MAD's energies favour large dipoles more than r²SCAN's do, so it probably exaggerates differences between layers. The slab's free faces can set its gap. The melt's height is fixed by an assumed volume for each oxide, which the added thickness mostly repeats.", "note": "This is one small glass. Its step scatters from glass to glass by 0.6 to 1.2 V, depending on the layer, so only the mean of many is a prediction. A state's shares are as the DFT code divides it among the atoms, and another division would give other shares.", "zero_of_the_shifts": "The blank only adds HfO₂ to HfO₂, which should shift nothing, yet its vacuum step lies 0.21 ± 0.05 V from that of the stack with no layer, for an unknown cause. So the zero of these shifts is unsure by about that much, and those from the blank were mostly more negative than the measured ones.", "threshold_shift_of_all_cells_V": {"mean": -0.266, "standard_error": 0.083, "cells": 114, "mean_from_the_stack_with_no_layer": -0.044}, "r2SCAN": {"vacuum_step_hafnia_less_silica_eV": -2.757, "slab_gap_eV": 1.131, "highest_filled_state_shares": {"O": 0.95, "Si": 0.02, "Hf": 0.0, "Tc": 0.01, "Y": 0.02}, "lowest_empty_state_shares": {"O": 0.48, "Si": 0.0, "Hf": 0.02, "Tc": 0.5, "Y": 0.0}, "threshold_shift_V": 2.093, "largest_force_left_eV_per_angstrom": 0.097, "dopants": {"Tc": {"effective_coordination_number": 3.76, "oxygen_bond_angstrom": 1.723, "share_of_its_oxygens_on_Si": 0.12, "share_of_its_oxygens_on_Hf": 0.38}, "Y": {"effective_coordination_number": 4.3, "oxygen_bond_angstrom": 2.17, "share_of_its_oxygens_on_Si": 0.6, "share_of_its_oxygens_on_Hf": 0.2}}, "Si_O_Si_bridges": 42, "oxygens_on_one_Si": 12, "O_O_bonds": 0}, "structure_from_the_learned_potentials": {"cell_angstrom": [10.5, 10.5, 29.0], "elements": "O Si Si O Si Si O O O O O O O O Si Si O Si O O Si O Si O O O O O O O O O Si Si Si Si O Si O O O O O O O O O Si Si Si O O Si O Si Si Si O O Si O Si O O O O O O O O Si O O O O Hf O Hf Hf O O Hf O O Hf O O O O O O O O O Hf O O O O Hf Hf O Hf Hf Hf O O Hf O Hf O O Hf Hf Hf O Hf O Hf Hf O Hf O O O O O O O O O O O O Hf O O Hf O O Hf Hf O O O Tc O Y O O Tc O O O O O Y O", "tags": "00111101010010011110101010000111100000111001111110000100010111100000100121211221211121122222111212121221122221222221121211111112212111122221121211111111111111", "positions_angstrom": [[3.792, 8.636, 7.851], [7.759, 6.128, 6.118], [9.143, 1.079, 9.545], [5.646, 8.565, 12.769], [10.433, 8.736, 9.071], [1.998, 9.415, 11.121], [2.529, 9.743, 5.922], [4.211, 4.932, 10.04], [0.84, 8.974, 7.725], [9.578, 7.393, 9.07], [9.82, 1.981, 8.253], [0.315, 0.647, 6.233], [0.908, 8.521, 10.363], [5.934, 2.507, 5.827], [5.158, 8.145, 8.592], [5.581, 8.752, 14.457], [8.412, 3.851, 12.443], [3.196, 0.97, 9.26], [3.097, 1.691, 13.347], [5.305, 6.587, 8.21], [10.269, 0.668, 12.22], [7.894, 6.068, 7.729], [5.356, 4.125, 10.902], [7.062, 10.428, 5.782], [6.057, 3.052, 9.936], [6.581, 5.103, 5.67], [7.075, 1.338, 7.98], [5.059, 8.904, 5.544], [7.426, 7.683, 5.709], [5.223, 8.571, 10.177], [3.175, 8.659, 11.976], [4.77, 0.376, 11.717], [8.108, 5.093, 11.502], [0.003, 4.905, 6.257], [1.467, 10.311, 7.006], [2.9, 5.617, 6.051], [6.392, 8.9, 7.849], [5.436, 4.038, 6.135], [4.714, 3.184, 12.083], [2.714, 6.667, 18.019], [7.552, 1.064, 10.161], [0.161, 3.307, 6.103], [8.515, 2.015, 5.931], [6.44, 5.192, 11.376], [1.281, 10.492, 12.055], [10.042, 1.511, 10.818], [3.025, 1.979, 10.549], [10.058, 5.401, 16.55], [6.224, 1.621, 9.279], [7.073, 1.446, 6.361], [10.377, 5.223, 7.856], [4.625, 1.343, 8.559], [3.629, 8.592, 6.215], [8.733, 4.971, 9.967], [6.535, 8.962, 6.21], [9.963, 1.967, 6.633], [4.356, 5.309, 8.474], [10.276, 1.564, 13.538], [9.2, 5.596, 5.536], [3.907, 1.78, 11.912], [2.982, 10.034, 9.975], [4.668, 9.2, 11.592], [9.458, 10.019, 9.167], [1.372, 5.433, 5.583], [4.016, 4.548, 5.464], [2.956, 5.472, 7.676], [5.168, 4.098, 7.75], [2.117, 0.875, 8.08], [9.179, 9.996, 12.27], [3.246, 7.139, 5.643], [9.157, 5.873, 8.708], [7.1, 8.334, 14.795], [4.288, 7.49, 23.536], [7.237, 2.413, 15.801], [0.79, 10.304, 23.491], [5.954, 10.338, 19.368], [4.325, 9.122, 19.898], [0.79, 3.685, 22.001], [4.29, 8.936, 22.014], [10.308, 7.01, 16.862], [6.042, 5.1, 21.52], [1.041, 7.872, 18.206], [9.673, 2.729, 16.569], [2.577, 9.216, 17.786], [4.289, 3.684, 22.004], [4.402, 1.834, 16.558], [2.667, 3.333, 18.17], [6.042, 10.349, 21.53], [0.789, 5.05, 23.476], [7.788, 10.304, 23.491], [7.792, 5.051, 23.476], [2.54, 5.098, 21.52], [0.653, 6.461, 19.565], [4.239, 1.198, 19.504], [2.685, 10.398, 19.446], [7.787, 2.246, 23.532], [6.503, 1.504, 18.285], [7.787, 7.491, 23.535], [1.669, 2.142, 15.969], [6.039, 6.346, 23.106], [4.272, 8.012, 17.362], [4.288, 2.244, 23.534], [0.79, 8.938, 22.017], [7.94, 2.972, 17.673], [4.593, 2.779, 18.257], [2.54, 2.57, 21.719], [9.54, 7.823, 21.725], [7.79, 8.937, 22.015], [9.538, 10.35, 21.535], [6.207, 5.42, 19.423], [6.039, 7.823, 21.723], [2.539, 10.351, 21.532], [9.539, 6.345, 23.106], [9.538, 1.103, 23.115], [2.539, 6.346, 23.106], [0.843, 9.165, 19.886], [9.341, 5.471, 19.544], [0.79, 2.246, 23.531], [9.672, 10.497, 19.393], [6.039, 1.099, 23.113], [1.124, 0.992, 18.882], [6.037, 0.839, 16.178], [9.571, 8.502, 14.856], [5.48, 9.676, 17.513], [0.64, 3.844, 19.793], [7.763, 7.55, 17.072], [7.855, 3.95, 19.841], [9.539, 2.571, 21.721], [4.294, 10.302, 23.488], [3.568, 3.952, 15.074], [4.291, 5.05, 23.477], [5.363, 6.842, 18.425], [7.827, 6.606, 19.779], [1.266, 3.835, 13.825], [0.642, 2.703, 17.894], [9.54, 5.098, 21.519], [6.038, 2.571, 21.72], [7.788, 3.685, 22.002], [2.54, 7.824, 21.724], [4.292, 4.338, 19.824], [2.295, 5.032, 19.226], [2.539, 1.101, 23.114], [7.83, 9.668, 19.762], [0.79, 7.49, 23.535], [0.851, 4.736, 17.315], [2.404, 2.864, 14.581], [5.38, 10.344, 14.627], [9.05, 3.12, 14.322], [9.236, 1.814, 18.824], [8.824, 4.944, 17.62], [8.72, 8.709, 16.342], [9.665, 5.089, 15.069], [7.947, 10.279, 16.379], [4.534, 7.928, 15.385], [8.59, 6.514, 12.036], [9.921, 9.31, 17.707], [8.205, 8.307, 12.904], [6.112, 4.089, 17.882]]}, "structure_after_r2SCAN": {"cell_angstrom": [10.5, 10.5, 29.0], "elements": "O Si Si O Si Si O O O O O O O O Si Si O Si O O Si O Si O O O O O O O O O Si Si Si Si O Si O O O O O O O O O Si Si Si O O Si O Si Si Si O O Si O Si O O O O O O O O Si O O O O Hf O Hf Hf O O Hf O O Hf O O O O O O O O O Hf O O O O Hf Hf O Hf Hf Hf O O Hf O Hf O O Hf Hf Hf O Hf O Hf Hf O Hf O O O O O O O O O O O O Hf O O Hf O O Hf Hf O O O Tc O Y O O Tc O O O O O Y O", "tags": "00111101010010011110101010000111100000111001111110000100010111100000100121211221211121122222111212121221122221222221121211111112212111122221121211111111111111", "positions_angstrom": [[3.792, 8.636, 7.851], [7.759, 6.128, 6.118], [9.157, 1.096, 9.548], [5.702, 8.754, 12.748], [10.448, 8.739, 9.078], [2.015, 9.453, 11.129], [2.529, 9.743, 5.922], [4.199, 4.943, 10.038], [0.84, 8.974, 7.725], [9.595, 7.391, 9.081], [9.82, 1.981, 8.253], [0.315, 0.647, 6.233], [0.928, 8.55, 10.379], [5.934, 2.507, 5.827], [5.158, 8.145, 8.592], [5.718, 9.101, 14.392], [8.417, 3.942, 12.407], [3.196, 0.996, 9.248], [3.062, 1.802, 13.29], [5.305, 6.587, 8.21], [10.34, 0.791, 12.209], [7.894, 6.068, 7.729], [5.364, 4.16, 10.88], [7.062, 10.428, 5.782], [6.056, 3.062, 9.938], [6.581, 5.103, 5.67], [7.075, 1.338, 7.98], [5.059, 8.904, 5.544], [7.426, 7.683, 5.709], [5.232, 8.593, 10.174], [3.202, 8.713, 11.989], [4.773, 0.456, 11.677], [8.093, 5.169, 11.46], [0.003, 4.905, 6.257], [1.467, 10.311, 7.006], [2.9, 5.617, 6.051], [6.392, 8.9, 7.849], [5.436, 4.038, 6.135], [4.725, 3.237, 12.074], [2.857, 7.171, 17.896], [7.566, 1.083, 10.162], [0.161, 3.307, 6.103], [8.515, 2.015, 5.931], [6.433, 5.248, 11.334], [1.327, 10.563, 12.044], [10.079, 1.579, 10.79], [3.012, 2.035, 10.514], [10.19, 5.858, 16.395], [6.232, 1.633, 9.275], [7.073, 1.446, 6.361], [10.377, 5.223, 7.856], [4.625, 1.343, 8.559], [3.629, 8.592, 6.215], [8.73, 4.972, 9.957], [6.535, 8.962, 6.21], [9.963, 1.967, 6.633], [4.356, 5.309, 8.474], [10.404, 1.744, 13.488], [9.2, 5.596, 5.536], [3.91, 1.849, 11.861], [3.011, 10.065, 9.987], [4.674, 9.278, 11.554], [9.478, 10.023, 9.212], [1.372, 5.433, 5.583], [4.016, 4.548, 5.464], [2.956, 5.472, 7.676], [5.168, 4.098, 7.75], [2.117, 0.875, 8.08], [9.243, 10.13, 12.297], [3.246, 7.139, 5.643], [9.157, 5.873, 8.708], [7.223, 8.63, 14.742], [4.454, 8.022, 23.385], [7.43, 2.831, 15.68], [0.956, 10.836, 23.34], [6.114, 10.852, 19.222], [4.476, 9.626, 19.736], [0.956, 4.216, 21.85], [4.456, 9.468, 21.863], [10.412, 7.47, 16.761], [6.208, 5.631, 21.369], [1.18, 8.368, 18.067], [9.853, 3.211, 16.454], [2.706, 9.728, 17.651], [4.455, 4.215, 21.853], [4.577, 2.292, 16.403], [2.834, 3.855, 18.008], [6.208, 10.881, 21.379], [0.955, 5.581, 23.325], [7.954, 10.835, 23.34], [7.958, 5.582, 23.326], [2.706, 5.63, 21.37], [0.818, 6.972, 19.44], [4.385, 1.703, 19.343], [2.83, 10.907, 19.299], [7.953, 2.778, 23.381], [6.66, 1.992, 18.141], [7.953, 8.022, 23.384], [1.796, 2.446, 15.909], [6.205, 6.878, 22.955], [4.409, 8.524, 17.305], [4.454, 2.776, 23.384], [0.956, 9.469, 21.866], [8.096, 3.446, 17.523], [4.751, 3.27, 18.083], [2.706, 3.101, 21.568], [9.706, 8.355, 21.574], [7.956, 9.469, 21.864], [9.704, 10.881, 21.384], [6.38, 5.905, 19.272], [6.205, 8.354, 21.572], [2.705, 10.882, 21.381], [9.705, 6.876, 22.956], [9.704, 1.634, 22.964], [2.705, 6.877, 22.955], [1.005, 9.666, 19.742], [9.514, 5.973, 19.382], [0.956, 2.778, 23.38], [9.831, 10.989, 19.24], [6.205, 1.63, 22.962], [1.268, 1.51, 18.797], [6.196, 1.281, 16.022], [9.673, 8.789, 14.737], [5.657, 10.168, 17.38], [0.818, 4.357, 19.654], [7.903, 8.008, 17.025], [8.023, 4.454, 19.704], [9.705, 3.102, 21.57], [4.46, 10.834, 23.337], [3.632, 4.178, 14.77], [4.457, 5.581, 23.326], [5.501, 7.334, 18.338], [8.0, 7.101, 19.621], [1.245, 4.017, 13.683], [0.814, 3.198, 17.768], [9.706, 5.63, 21.368], [6.204, 3.102, 21.569], [7.954, 4.217, 21.851], [2.706, 8.356, 21.573], [4.464, 4.824, 19.682], [2.468, 5.54, 19.083], [2.705, 1.632, 22.963], [7.988, 10.177, 19.624], [0.956, 8.022, 23.384], [0.992, 5.229, 17.178], [2.428, 3.084, 14.427], [5.593, 10.707, 14.501], [9.282, 3.438, 14.224], [9.379, 2.294, 18.692], [8.965, 5.406, 17.475], [8.856, 9.113, 16.209], [9.794, 5.524, 14.922], [8.118, 10.687, 16.179], [4.645, 8.358, 15.352], [8.575, 6.597, 11.976], [10.082, 9.791, 17.554], [8.258, 8.424, 12.807], [6.273, 4.576, 17.726]]}, "run_times": ["melt and quench of 2 cells with the learned potential PET-MAD, 64 runs (158 atoms): 2,080 to 5,128 s each on 4 vCPUs (AMD EPYC, Intel Xeon).", "r²SCAN relaxation, 128 runs (158 atoms): 125 to 677 s each on 16 vCPUs (AMD EPYC, Intel Xeon).", "HSE06 single point, 3 runs (158 atoms): 720 to 1,061 s each on 16 vCPUs (AMD EPYC)."]}